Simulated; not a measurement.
{"formula": "MgIn2VO6", "space_group": "P1", "property": "lattice thermal conductivity", "of": {"temperature_K": 600}, "method": {"name": "the phonons' Boltzmann equation with three-phonon, four-phonon and isotope scattering but none by spins, and wave-like tunnelling between branches, on forces from r²SCAN+U", "program": "The DFT code, phono3py 4.13 and FourPhonon 1.3, with our own scripts for the force constants", "known_error": "In our test of r²SCAN near 300 K on 7 crystals with such strongly damped phonons, it was typically a factor of 1.4 from the measured value, and mostly too low. None of those was a metal or a magnet, or held hydrogen."}, "notes": ["The crystal is taken as perfectly ordered, and any mixing of its elements on one kind of site, as in a solid solution, would usually lower the conductivity, and greatly if their masses differ widely.", "The conductivity is a mean over directions, for the perfect lattice as it is at 0 K, whether or not that survives to this temperature.", "The force constants were fitted to the forces in 296 randomly displaced supercells, with Born charges found by perturbation theory with PBEsol+U, on the crystal as relaxed in that, with a U of 2.4 eV on V.", "The forces are those of the ferromagnetic state that was calculated, at 0 K. Heat that the spins carry is left out, and so is their scattering of phonons. That scattering would lower the lattice's part, above all where the spins are disordered. In our test at 300 K, MnF₂, MnO and MnTe, and NiO and Fe₂O₃ with a U, came out at 0.7 to 1.4 times their measured conductivities, but Cr₂O₃ at 3.4 times.", "The strongest bonds set the cubic forces' share, which says little of a loosely held atom.", "The carriers' medians are weighted by the heat that each mode carries, and that of the free path needn't be the product of the other two. These medians follow whichever modes still carry the heat, so more scattering can raise them.", "Branches are counted from the lowest at each wavevector.", "The phonons' mesh has 1,089 wavevectors, and a listed mode's share of the heat is that of all its equivalent wavevectors together. The modes nearest Γ also stand for the longer waves that the mesh misses, so their shares, and those of the lowest frequencies, depend on the mesh.", "Tunnelling between branches is in the conductivity, and is left out of the shares of the heat and of the medians.", "An element's sites are numbered in the order in which the structure lists them.", "The heat capacity and the diffusivity too are the vibrations' alone.", "Wavevectors q are in the reciprocal axes of the conventional cell.", "The remaining notes are on the crystal's structure and ground state.", "r²SCAN+U can choose the wrong magnetic order, or give one to a crystal that really has none.", "A U can give moments to a compound with one d electron that really has none, as it does the metal SrVO₃, and VO₂, whose ions really pair."], "caution": "Some of these results are doubtful; see the notes after them.", "values": {"conductivity_W_per_m_K": 3.7, "conductivity_by_axis_W_per_m_K": {"a": 3.9, "b": 3.8, "c": 3.7}, "principal_conductivities_W_per_m_K": [3.5, 3.7, 4.0], "isotopically_pure_conductivity_W_per_m_K": 3.7, "conductivity_in_100_nm_grains_W_per_m_K": 2.8, "conductivity_by_axis_within_one_100_nm_grain_W_per_m_K": {"a": 2.9, "b": 2.8, "c": 2.8}, "frequency_below_which_heat_is_carried_in_100_nm_grains_cm-1": {"50%": 74, "90%": 213}, "percent_of_heat_by_the_lowest_three_branches_in_100_nm_grains": 84, "lattice_thermal_diffusivity_mm2_per_s": 1.1, "isochoric_heat_capacity_MJ_per_m3_K": 3.43, "heat_carriers": {"median_free_path_nm": 29, "median_speed_km_per_s": 3.4, "median_lifetime_ps": 7.7, "percent_of_heat_capacity_that_carries_half_the_heat": 0.41}, "frequency_below_which_heat_is_carried_cm-1": {"50%": 60, "90%": 132}, "percent_of_heat_by_frequency_cm-1": {"0 to 50": 37, "50 to 100": 47, "100 to 150": 8, "150 to 200": 1, "200 to 250": 1, "250 to 300": 1, "over 300": 5}, "percent_of_heat_by_branch": {"1": 25, "2": 37, "3": 27, "4": 1, "5": 1, "6": 1, "7 to 30": 7}, "modes_that_carry_the_most_heat": [{"branch": 3, "at": "q = (1/11, 1/11, 0)", "equivalent_wavevectors": 2, "frequency_cm-1": 50, "speed_km_per_s": 6.9, "lifetime_ps": 18, "percent_of_heat": 3.2}, {"branch": 3, "at": "q = (1/11, 0, 0)", "equivalent_wavevectors": 2, "frequency_cm-1": 49, "speed_km_per_s": 6.8, "lifetime_ps": 16, "percent_of_heat": 2.8}, {"branch": 3, "at": "q = (0, 0, 1/9)", "equivalent_wavevectors": 2, "frequency_cm-1": 50, "speed_km_per_s": 6.0, "lifetime_ps": 19, "percent_of_heat": 2.7}, {"branch": 2, "at": "q = (0, 1/11, 0)", "equivalent_wavevectors": 2, "frequency_cm-1": 31, "speed_km_per_s": 3.8, "lifetime_ps": 45, "percent_of_heat": 2.5}, {"branch": 3, "at": "q = (0, 1/11, 1/9)", "equivalent_wavevectors": 2, "frequency_cm-1": 51, "speed_km_per_s": 6.5, "lifetime_ps": 12, "percent_of_heat": 2.1}, {"branch": 1, "at": "q = (0, 1/11, 0)", "equivalent_wavevectors": 2, "frequency_cm-1": 28, "speed_km_per_s": 3.6, "lifetime_ps": 43, "percent_of_heat": 2.0}, {"branch": 1, "at": "q = (1/11, 1/11, 1/9)", "equivalent_wavevectors": 2, "frequency_cm-1": 32, "speed_km_per_s": 3.6, "lifetime_ps": 39, "percent_of_heat": 1.9}, {"branch": 2, "at": "q = (1/11, 1/11, 1/9)", "equivalent_wavevectors": 2, "frequency_cm-1": 34, "speed_km_per_s": 3.7, "lifetime_ps": 35, "percent_of_heat": 1.8}], "heat_capacity_weighted_anharmonic_linewidth_percent_of_frequency": 4.8, "cubic_forces_at_classical_thermal_displacements_percent_of_harmonic": 22, "four_phonon_percent_of_heat_carrying_phonons_scattering": 9, "tunnelling_percent_of_conductivity": 16}, "structure": {"cell": {"a": 5.227, "b": 5.296, "c": 5.541, "alpha": 61.62, "beta": 89.63, "gamma": 60.68}, "sites": [["Mg", "1a", 0, 0, 0], ["In", "1a", 0.2897, 0.4306, 0.8494], ["In", "1a", 0.78, 0.4452, 0.3431], ["V", "1a", 0.4955, 0.0069, 0.4854], ["O", "1a", 0.1293, 0.5046, 0.1973], ["O", "1a", 0.2446, 0.9206, 0.6848], ["O", "1a", 0.3777, 0.9257, 0.1981], ["O", "1a", 0.6217, 0.1654, 0.6892], ["O", "1a", 0.7024, 0.1791, 0.2002], ["O", "1a", 0.8607, 0.5446, 0.6773]], "relaxed_in": "r²SCAN+U (U = 1 eV on V)", "starting_structure": "a calculated one from the Alexandria database"}, "ground_state": {"method": "r²SCAN+U", "program": "dft", "energy_above_hull_meV_per_atom": 65, "magnetic_order": "ferromagnetic", "kind_of_order_is_decided_in_this_method": false}, "notes_on_the_results": {"notes": ["The direction of the lowest principal value lies 46° from the normal to b and c.", "The conductivity would be 9% higher without four-phonon scattering, and unchanged in the relaxation-time approximation.", "Our own correction for the longest sound waves, which phono3py's mesh samples poorly, gives 14% of the conductivity.", "The grains' walls are taken to scatter every phonon. The conductivity in grains includes 0.60 W/(m K) of tunnelling, which was calculated again with the walls' scattering added to the modes' widths. The values by axis within one grain include tunnelling.", "Tunnelling isn't calculated again for the mean values without four-phonon scattering and with one isotope of each element, but is held at 0.60 W/(m K).", "By the fitted force constants, the lowest optical mode at Γ is 135 cm⁻¹, with 85% of its kinetic energy on In (58% on In2 and 27% on In1) and 10% on V; and the lowest mode of the waves that double the cell, at q = (1/2, 1/2, 1/2), is 91 cm⁻¹, with 69% of its kinetic energy on In (39% on In2 and 30% on In1), 16% on O and 12% on V. A mode can be low because its atoms are heavy, so these shares needn't show which atom is held most loosely.", "At 600 K its phonons are strongly damped. Heat then also shifts their frequencies, which is left out, and can change the value by a third or more.", "A separate calculation of its harmonic spectrum, by frozen waves, found no imaginary mode at its own wavevectors.", "The remaining notes are on the crystal's structure and ground state.", "The magnetic order is undecided, since the lowest states are too close to rank with confidence.", "The gap depends on the order: in r²SCAN+U and on the same k-points, another state, with opposed spins and no net moment, has a gap that is 0.15 eV wider."]}, "run_times": {"this_property": ["Drawing of randomly displaced supercells: 3 s on 4 vCPUs (Intel Xeon).", "r²SCAN+U single point, 300 runs (spin-polarised): from 10 s (30 atoms, 18 k-points) to 1.8 min (50 atoms, 12 k-points) on 16 vCPUs, summing to 2.4 h.", "PBEsol+U single point, 4 runs (10 atoms, spin-polarised): from 10 s (48 k-points, light settings) to 23 s (100 k-points) on 4 vCPUs (Intel Xeon), summing to 66 s.", "PBEsol+U search for the lowest filling of the orbitals, 2 runs (10 atoms, 3×3×3 k-mesh, spin-polarised, light settings): 10 to 36 s each on 4 vCPUs (Intel Xeon).", "PBEsol+U relaxation, 2 runs (10 atoms, spin-polarised): 22 s (100 k-points, 8 steps) and 23 s (7×7×7 k-mesh, 2 steps) on 16 vCPUs (Intel Xeon).", "PBEsol+U single point with band energies, 2 runs (10 atoms, 7×7×7 k-mesh, spin-polarised): 27 s (bands at 263 k-points) and 57 s (bands at 45 k-points) on 16 vCPUs (Intel Xeon).", "PBEsol+U DFPT permittivity and Born charges with their ground state (10 atoms, 6×6×6 k-mesh, further k-points of its own for the field's response, spin-polarised): 1.9 min on 16 vCPUs (Intel Xeon).", "phono3py and FourPhonon, phonon Boltzmann transport with three-phonon scattering and randomly sampled four-phonon processes, after a fit of force constants to given forces (10 atoms, 1,089 three-phonon q-points): 16 min on 16 vCPUs (AMD EPYC).", "Together these used 43 vCPU-hours."]}}